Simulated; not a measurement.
{"guest": "Ir", "face": "MnP-type RhSi(011)", "about": "Ir in place of Rh, from the face inwards. That bears on whether it gathers at the face of a growing film of RhSi, or is buried in it. The face was cut from the crystal with a = 5.57, b = 3.11, c = 6.39 Å, with Si outermost.", "method": "Plane-wave PAW DFT in VASP 6.6.1, with its usual datasets at 450 eV. rev-vdW-DF2 made the structures, from the proposals of the learned potential PET-MAD. RPBE, BEEF-vdW and r²SCAN+rVV10 are single points on those, with all lengths scaled to each one's own lattice. The face is an ideal one, in a small cell with no other defect, and energies are electronic unless they say otherwise. The slab is Rh32Si32, 9.8 Å thick with its lowest 20 atoms held, in a cell of 0.79 nm² by 23.6 Å. Its k-mesh is 3×3 for structures and 4×4 shifted for energies, which are extrapolated from a Gaussian smearing of 0.2 eV, and have a dipole correction. The slab's runs have no spin, and each state was tested for a magnet from one start in rev-vdW-DF2. Against rev-vdW-DF2's, lengths are +0.8% in RPBE, +0.5% in BEEF-vdW, -0.5% in r²SCAN+rVV10. The guest is counted from solid Ir, and the atom that it replaces from solid Rh, which needn't be in equilibrium with this compound.", "search": "One Rh atom was replaced in each of 3 of its planes. At each site, PET-MAD relaxed 32 starts up to 1.5 Å off the site, and DFT the lowest one or two that stayed within 2.4 Å of it and left the other atoms on theirs. Any structure in which whole planes of the film had slid was set aside, even if lower, since these values are for the unfaulted film. The guest may be lower between the atoms, on top of the face, or where a neighbour has filled the site, none of which is sought here, and nor is any barrier.", "known_errors": ["Our check against measurements, mostly quoted ones, had only lone atoms in pure metals, with no halogen and only two on a lattice site. It added the interstitials' zero-point energies. For the deepest H's energy against the enthalpy of solution in the bulk, in 14 cases (H), rev-vdW-DF2 was off by a mean 0.11 eV (24% of their mean size), and by 21% in the changes between them, which met our mark. The first figure is 42% in RPBE, 52% in BEEF-vdW and 23% in r²SCAN+rVV10. For the face's state against the deepest, beside the enthalpy of segregation, in 15 cases (C, S, Si and H), rev-vdW-DF2 was off by a mean 0.29 eV (23% of their mean size), and by 56% in the changes between them, which missed our mark. The first figure is 25% in RPBE, 25% in BEEF-vdW and 30% in r²SCAN+rVV10. Those on a lattice site were off by 0.70 eV (50%) and 0.75 eV (79%), against measurements that we had marked beforehand as weak.", "In random samples, the differences between a case's states and tops moved by a mean 0.01 eV (1% of their mean size) and at most 0.10 eV, in 174 cases, with two more k-points each way in rev-vdW-DF2. Lone atoms' formation energies then moved by a mean 0.01 eV (1% of their mean size) and at most 0.14 eV, in 171 cases. The Bader charges' grid wasn't tested.", "Our DFT code, a second code with its own datasets, differed on the energies between states and tops by a mean 0.02 eV (1% of their mean size) and at most 0.14 eV, in 122 cases, and in r²SCAN+rVV10 by a mean 0.02 eV (1% of their mean size) and at most 0.15 eV, in 122 cases. It didn't repeat the formation energies.", "On lattice sites, a larger slab moved those differences in rev-vdW-DF2 by a mean 0.11 eV (13% of their mean size) and at most 0.53 eV, in 18 cases, and the formation energies by a mean 0.09 eV (5% of their mean size) and at most 0.59 eV, in 20 cases.", "Between the atoms, a larger slab moved those differences in rev-vdW-DF2 by a mean 0.08 eV (4% of their mean size) and at most 0.37 eV, in 9 cases, and the formation energies by a mean 0.05 eV (4% of their mean size) and at most 0.20 eV, in 9 cases.", "With three times the starts, on the same potential, 1 of 119 states and 1 of 15 tops were new or over 0.05 eV lower."], "sites": [{"site_under_the_outermost_atoms_Å": 0.5, "the_guest_lies": "in the site", "formation_energy_eV": {"rev-vdW-DF2": 0.3, "RPBE": 0.25, "BEEF-vdW": 0.25, "r²SCAN+rVV10": 0.24, "range": "0.06 eV, 23% of their mean size", "signs": "agree"}, "energy_over_that_at_3.3_Å_eV": {"rev-vdW-DF2": 0.04, "RPBE": 0.02, "BEEF-vdW": 0.03, "r²SCAN+rVV10": 0.04, "range": "0.02 eV, of values near zero", "signs": "too near zero to tell"}, "in_rev-vdW-DF2": {"move_off_the_site_Å": 0.03, "height_over_the_clean_face's_outermost_atoms_Å": -0.54, "nearest_neighbours_Å": {"Si": [2.36, 2.37, 2.39, 2.42, 2.46], "Rh": [2.81]}, "bader_charge_e": -1.35, "largest_move_of_a_film_atom_Å": 0.04, "it_and_its_neighbours_Å": "Ir 0.00 0.00 -0.54; Si -0.23 -1.18 -2.57; Si 0.98 -2.09 0.03; Si -2.28 -0.48 0.01; Si -0.17 2.27 -1.37; Si 2.27 -0.43 -1.38; Rh -1.26 -2.50 -0.76"}}, {"site_under_the_outermost_atoms_Å": 0.8, "the_guest_lies": "in the site", "formation_energy_eV": {"rev-vdW-DF2": 0.29, "RPBE": 0.24, "BEEF-vdW": 0.24, "r²SCAN+rVV10": 0.21, "range": "0.08 eV, 33% of their mean size", "signs": "agree"}, "energy_over_that_at_3.3_Å_eV": {"rev-vdW-DF2": 0.02, "RPBE": 0.01, "BEEF-vdW": 0.02, "r²SCAN+rVV10": 0.01, "range": "0.01 eV, of values near zero", "signs": "too near zero to tell"}, "in_rev-vdW-DF2": {"move_off_the_site_Å": 0.01, "height_over_the_clean_face's_outermost_atoms_Å": -0.78, "nearest_neighbours_Å": {"Si": [2.39, 2.4, 2.4, 2.44, 2.46], "Rh": [2.81, 2.9]}, "bader_charge_e": -1.23, "largest_move_of_a_film_atom_Å": 0.02, "it_and_its_neighbours_Å": "Ir 0.00 0.00 -0.78; Si -2.19 0.52 0.02; Si 0.15 -2.25 0.02; Si 2.28 0.47 -1.38; Si -1.02 -1.33 -2.55; Si -0.92 2.20 -1.38; Rh -2.13 -1.81 -0.53; Rh 1.31 2.57 -0.52"}}, {"site_under_the_outermost_atoms_Å": 3.3, "the_guest_lies": "in the site", "formation_energy_eV": {"rev-vdW-DF2": 0.27, "RPBE": 0.23, "BEEF-vdW": 0.22, "r²SCAN+rVV10": 0.2, "range": "0.07 eV, 30% of their mean size", "signs": "agree"}, "in_rev-vdW-DF2": {"move_off_the_site_Å": 0.01, "height_over_the_clean_face's_outermost_atoms_Å": -3.32, "nearest_neighbours_Å": {"Si": [2.4, 2.45, 2.45, 2.46, 2.48, 2.58], "Rh": [2.85, 2.85]}, "bader_charge_e": -1.22, "largest_move_of_a_film_atom_Å": 0.02, "it_and_its_neighbours_Å": "Ir 0.00 0.00 -3.32; Si 1.22 0.40 -5.35; Si 2.28 -0.45 -2.54; Si -0.08 2.32 -2.55; Si 0.98 -2.06 -4.24; Si -2.27 -0.43 -4.23; Si -1.05 -1.31 -1.37; Rh -1.30 -2.53 -3.52; Rh 2.15 1.87 -3.52"}}], "run_times": ["rev-vdW-DF2 single points on a crystal at several volumes in VASP, 3 runs (1 to 8 atoms): 359 to 872 s each on 16 vCPUs (AMD EPYC).", "RPBE single points on a crystal at several volumes in VASP, 3 runs (1 to 8 atoms): 28 to 295 s each on 16 vCPUs (AMD EPYC, Intel Xeon).", "BEEF-vdW single points on a crystal at several volumes in VASP, 3 runs (1 to 8 atoms): 226 to 846 s each on 16 vCPUs (AMD EPYC, Intel Xeon).", "r²SCAN+rVV10 single points on a crystal at several volumes in VASP, 3 runs (1 to 8 atoms): 80 to 819 s each on 16 vCPUs (AMD EPYC).", "a search with the learned potential PET-MAD, 4 runs (64 atoms): 43 to 72 s each on 16 vCPUs (AMD EPYC).", "rev-vdW-DF2 relaxation of a slab in VASP, with the learned potential PET-MAD choosing the steps, 5 runs (64 atoms): 581 to 1,151 s each on 16 vCPUs (AMD EPYC, Intel Xeon).", "rev-vdW-DF2 single point on a slab in VASP, with Bader's charges by critic2, 4 runs (64 atoms): 614 to 832 s each on 16 vCPUs (AMD EPYC, Intel Xeon).", "RPBE, BEEF-vdW and r²SCAN+rVV10 single points on a slab in VASP, 4 runs (64 atoms): 1,965 to 3,691 s each on 16 vCPUs (AMD EPYC, Intel Xeon).", "rev-vdW-DF2 test for spin in VASP, 4 runs (64 atoms): 1,634 to 7,774 s each on 16 vCPUs (AMD EPYC, Intel Xeon)."]}